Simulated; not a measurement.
{"material": "amorphous SiO₂/largely crystalline HfO₂ with an oxide layer of 75% U and 25% Te", "family": "dipole layers between amorphous silica and largely crystalline hafnia", "design": {"dopant": "Te", "codopant": "U", "share": 75}, "added_cations_1e14_per_cm2": {"Te": 1.81, "U": 5.44}, "method": "Learned potentials made this structure. NEP89 quenched the two films, and PET-MAD relaxed them, and then, with every mass set to 25 u, melted the middle of the stack at 5000 K, held it at 3200 K for 4.5 ps, cooled it to 1400 K in 9 ps and then to 100 K, and relaxed it. r²SCAN at 500 eV (PAW, Γ point, dipole correction) then relaxed it for up to 12 steps, towards 0.12 eV/Å. Atoms tagged 0 stayed where the potentials put them, and those tagged 2 moved as one body. The undoped stacks' and crystalline oxides' values were calculated beforehand in the DFT code, with the same PAW files. A threshold shift is the vacuum step of a blank, which is the same stack with a layer of HfO₂, less this stack's.", "check_against_measurements": "This method missed its check: for six elements, differences between mean shifts were 0.32 V off, where 0.25 was allowed and predicting no change gives 0.44. That supports a large change's direction, and not its size. The other quantities are unchecked. No measured shift was compared for Te. No measured shift was compared for U.", "limits": "There is no silicon channel, gate metal or fixed charge, and the layer was put at the interface by hand. The potentials have no explicit long-range electrostatics. PET-MAD's energies favour large dipoles more than r²SCAN's do, so it probably exaggerates differences between layers. The slab's free faces can set its gap. The melt's height is fixed by an assumed volume for each oxide, which the added thickness mostly repeats.", "note": "This is one small glass. Its step scatters from glass to glass by 0.6 to 1.2 V, depending on the layer, so only the mean of many is a prediction. A state's shares are as the DFT code divides it among the atoms, and another division would give other shares.", "zero_of_the_shifts": "The blank only adds HfO₂ to HfO₂, which should shift nothing, yet its vacuum step lies 0.26 ± 0.05 V from that of the stack with no layer, for an unknown cause. So the zero of these shifts is unsure by about that much, and those from the blank were mostly more negative than the measured ones.", "threshold_shift_of_all_cells_V": {"mean": -0.305, "standard_error": 0.071, "cells": 121, "mean_from_the_stack_with_no_layer": -0.029}, "r2SCAN": {"vacuum_step_hafnia_less_silica_eV": -1.971, "slab_gap_eV": 1.449, "highest_filled_state_shares": {"Si": 0.01, "O": 0.76, "Hf": 0.02, "U": 0.09, "Te": 0.12}, "lowest_empty_state_shares": {"Si": 0.0, "O": 0.12, "Hf": 0.01, "U": 0.87, "Te": 0.0}, "threshold_shift_V": -0.43, "largest_force_left_eV_per_angstrom": 0.899, "dopants": {"Te": {"effective_coordination_number": 3.29, "oxygen_bond_angstrom": 1.935, "share_of_its_oxygens_on_Si": 0.29, "share_of_its_oxygens_on_Hf": 0.71}, "U": {"effective_coordination_number": 4.87, "oxygen_bond_angstrom": 2.049, "share_of_its_oxygens_on_Si": 0.17, "share_of_its_oxygens_on_Hf": 0.6}}, "Si_O_Si_bridges": 43, "oxygens_on_one_Si": 10, "O_O_bonds": 0}, "structure_from_the_learned_potentials": {"cell_angstrom": [10.5, 10.5, 30.0], "elements": "Si O O O O O Si Si Si O O Si O O O O Si O Si O O Si Si O O O Si O O Si O O Si Si O Si O Si O O Si Si Si O O O O O Si O O O O O O O O O Si O O O Si O Si O Si O O O Si O Hf Hf Hf O O O O O O O O O O O O Hf Hf Hf O O Hf Hf Hf O Hf Hf O Hf Hf O O O O O Hf O O O Hf Hf O Hf O O O Hf O Hf O O O O O O O O Hf O O O O O O Hf Hf Hf O Hf O O O O U O Te U O O O O Te O U O O O O O U O O O O O O O U U O O O O", "tags": "111000101110100101011000000101000111100011001001010100101011011010010101222211222112211111121122212121211122111121112212211112222212212122211122111111111111111111111111111111", "positions_angstrom": [[9.884, 6.544, 10.613], [8.817, 10.12, 11.891], [5.899, 9.778, 10.04], [1.648, 9.165, 5.379], [3.771, 7.743, 5.001], [7.476, 1.032, 5.642], [4.723, 5.059, 11.356], [8.667, 5.42, 8.055], [4.017, 7.734, 11.17], [4.094, 4.584, 12.783], [6.988, 1.652, 9.732], [5.131, 8.196, 5.788], [1.603, 4.374, 11.901], [7.151, 5.95, 7.935], [3.136, 3.356, 6.944], [9.013, 5.537, 9.642], [9.757, 3.975, 6.033], [5.954, 8.893, 17.098], [4.71, 3.02, 6.916], [5.736, 3.914, 10.778], [1.584, 4.145, 9.18], [0.182, 9.459, 5.995], [2.316, 7.725, 5.697], [6.136, 0.165, 7.664], [9.752, 8.157, 5.658], [8.655, 4.036, 7.221], [6.038, 0.501, 6.104], [3.493, 5.172, 10.305], [9.465, 2.635, 5.227], [1.89, 5.04, 10.462], [4.958, 1.707, 5.978], [1.26, 6.576, 5.278], [10.224, 6.617, 5.842], [5.234, 10.435, 11.345], [0.858, 7.01, 19.526], [5.611, 2.499, 9.979], [5.573, 5.97, 17.758], [5.891, 5.716, 6.946], [1.317, 1.88, 8.246], [0.708, 3.971, 6.75], [6.878, 0.144, 9.08], [7.685, 9.689, 12.985], [0.189, 0.71, 8.404], [9.818, 6.382, 7.414], [4.487, 0.448, 14.534], [0.458, 9.828, 7.571], [9.933, 0.17, 5.279], [4.72, 1.442, 10.927], [9.016, 1.282, 5.995], [3.615, 7.813, 9.622], [6.062, 6.858, 5.772], [0.0, 0.255, 9.951], [9.345, 1.273, 7.616], [4.539, 5.926, 7.838], [4.218, 9.248, 11.784], [2.402, 7.455, 7.307], [0.955, 6.323, 10.276], [9.585, 5.311, 5.104], [2.511, 4.455, 13.243], [2.761, 7.2, 12.05], [4.741, 8.423, 7.359], [6.343, 0.067, 12.541], [1.661, 4.535, 17.696], [5.104, 2.772, 8.46], [9.341, 9.688, 10.405], [5.697, 9.625, 5.282], [1.774, 3.389, 7.815], [6.075, 9.839, 20.501], [5.662, 4.224, 6.346], [2.2, 0.416, 17.08], [3.788, 7.325, 8.114], [8.265, 9.871, 9.193], [4.413, 4.568, 24.559], [7.913, 9.82, 24.577], [6.162, 1.903, 23.462], [7.913, 0.788, 23.185], [4.886, 1.849, 19.303], [2.622, 9.87, 20.962], [6.164, 8.526, 24.947], [4.414, 3.315, 22.974], [7.916, 8.569, 22.992], [7.974, 1.709, 19.226], [9.69, 8.132, 10.356], [6.16, 5.715, 24.992], [6.159, 0.469, 24.998], [4.316, 7.344, 19.34], [7.479, 2.367, 14.416], [4.368, 8.791, 20.84], [8.14, 8.985, 16.534], [6.07, 5.892, 19.785], [5.991, 7.376, 21.36], [4.413, 0.787, 23.177], [0.925, 9.43, 15.843], [0.803, 3.048, 20.778], [4.412, 9.822, 24.574], [0.912, 0.789, 23.178], [0.912, 4.569, 24.565], [7.924, 3.177, 20.696], [4.415, 8.567, 22.991], [2.698, 6.104, 19.71], [7.911, 4.567, 24.563], [0.545, 1.778, 19.253], [2.663, 0.472, 24.995], [2.659, 7.34, 21.355], [4.756, 6.667, 15.488], [2.171, 3.267, 16.869], [2.664, 7.158, 23.472], [9.659, 3.276, 24.938], [1.75, 4.268, 19.372], [0.105, 4.908, 17.539], [4.647, 3.075, 20.91], [0.797, 8.599, 20.84], [9.666, 8.528, 24.948], [7.864, 8.705, 20.799], [9.604, 9.865, 20.672], [2.187, 5.738, 14.232], [7.913, 6.043, 23.179], [9.662, 1.906, 23.466], [2.647, 8.34, 16.278], [9.664, 7.159, 23.473], [2.664, 5.716, 24.992], [1.045, 9.659, 19.012], [5.232, 6.628, 11.412], [9.605, 7.453, 21.361], [9.799, 4.525, 20.46], [2.664, 3.276, 24.93], [0.908, 3.316, 22.981], [9.664, 0.471, 24.999], [2.663, 1.905, 23.461], [7.912, 3.316, 22.977], [1.46, 0.57, 14.786], [9.662, 5.716, 24.993], [0.914, 6.04, 23.178], [4.191, 4.852, 20.108], [0.913, 8.566, 22.991], [4.37, 7.737, 17.246], [0.913, 9.822, 24.573], [6.163, 7.158, 23.471], [6.162, 3.274, 24.932], [9.565, 0.417, 18.912], [6.311, 2.007, 21.412], [6.336, 4.429, 21.112], [4.414, 6.041, 23.174], [2.663, 8.528, 24.945], [6.073, 0.43, 18.421], [4.55, 2.96, 15.221], [2.86, 7.547, 14.001], [6.02, 5.176, 15.825], [9.6, 2.142, 21.403], [7.914, 9.563, 18.746], [2.692, 2.384, 21.303], [9.854, 10.187, 17.038], [2.488, 0.431, 19.055], [1.25, 8.44, 13.993], [6.143, 1.328, 14.95], [4.014, 9.673, 18.76], [7.699, 7.114, 19.642], [7.72, 4.674, 19.073], [7.474, 7.117, 15.721], [2.678, 5.833, 17.668], [2.867, 1.808, 15.509], [7.611, 8.064, 12.941], [9.663, 8.412, 15.259], [2.205, 3.087, 14.013], [4.904, 1.09, 16.899], [6.842, 5.245, 14.033], [7.698, 10.052, 14.563], [9.532, 6.206, 12.149], [9.439, 5.962, 18.979], [8.675, 6.666, 14.05], [6.773, 3.718, 16.616], [9.561, 5.371, 14.915], [9.24, 7.36, 17.71], [7.304, 0.576, 16.788]]}, "structure_after_r2SCAN": {"cell_angstrom": [10.5, 10.5, 30.0], "elements": "Si O O O O O Si Si Si O O Si O O O O Si O Si O O Si Si O O O Si O O Si O O Si Si O Si O Si O O Si Si Si O O O O O Si O O O O O O O O O Si O O O Si O Si O Si O O O Si O Hf Hf Hf O O O O O O O O O O O O Hf Hf Hf O O Hf Hf Hf O Hf Hf O Hf Hf O O O O O Hf O O O Hf Hf O Hf O O O Hf O Hf O O O O O O O O Hf O O O O O O Hf Hf Hf O Hf O O O O U O Te U O O O O Te O U O O O O O U O O O O O O O U U O O O O", "tags": "111000101110100101011000000101000111100011001001010100101011011010010101222211222112211111121122212121211122111121112212211112222212212122211122111111111111111111111111111111", "positions_angstrom": [[9.941, 6.559, 10.555], [8.788, 10.068, 11.94], [5.854, 9.797, 10.049], [1.648, 9.165, 5.379], [3.771, 7.743, 5.001], [7.476, 1.032, 5.642], [4.77, 5.092, 11.325], [8.667, 5.42, 8.055], [4.009, 7.759, 11.148], [4.152, 4.64, 12.771], [6.993, 1.649, 9.732], [5.131, 8.196, 5.788], [1.648, 4.436, 11.896], [7.151, 5.95, 7.935], [3.136, 3.356, 6.944], [9.035, 5.544, 9.637], [9.757, 3.975, 6.033], [6.051, 8.72, 17.151], [4.71, 3.02, 6.916], [5.772, 3.938, 10.754], [1.608, 4.127, 9.192], [0.182, 9.459, 5.995], [2.316, 7.725, 5.697], [6.136, 0.165, 7.664], [9.752, 8.157, 5.658], [8.655, 4.036, 7.221], [6.038, 0.501, 6.104], [3.532, 5.183, 10.288], [9.465, 2.635, 5.227], [1.93, 5.06, 10.436], [4.958, 1.707, 5.978], [1.26, 6.576, 5.278], [10.224, 6.617, 5.842], [5.211, 10.437, 11.378], [0.909, 6.733, 19.535], [5.624, 2.505, 9.981], [5.647, 5.68, 17.687], [5.891, 5.716, 6.946], [1.317, 1.88, 8.246], [0.708, 3.971, 6.75], [6.851, 0.138, 9.092], [7.667, 9.634, 13.058], [0.189, 0.71, 8.404], [9.818, 6.382, 7.414], [4.219, 0.918, 14.194], [0.458, 9.828, 7.571], [9.933, 0.17, 5.279], [4.751, 1.466, 10.963], [9.016, 1.282, 5.995], [3.59, 7.819, 9.613], [6.062, 6.858, 5.772], [-0.036, 0.264, 9.955], [9.345, 1.273, 7.616], [4.539, 5.926, 7.838], [4.137, 9.276, 11.757], [2.402, 7.455, 7.307], [1.007, 6.347, 10.205], [9.585, 5.311, 5.104], [2.569, 4.519, 13.222], [2.78, 7.187, 12.049], [4.741, 8.423, 7.359], [6.288, -0.114, 12.599], [1.596, 4.29, 17.662], [5.104, 2.772, 8.46], [9.318, 9.693, 10.431], [5.697, 9.625, 5.282], [1.774, 3.389, 7.815], [6.114, 9.51, 20.506], [5.662, 4.224, 6.346], [2.291, 0.186, 17.073], [3.788, 7.325, 8.114], [8.227, 9.845, 9.233], [4.43, 4.222, 24.538], [7.93, 9.475, 24.557], [6.18, 1.558, 23.442], [7.93, 0.443, 23.164], [5.036, 1.614, 19.132], [2.657, 9.498, 20.993], [6.181, 8.18, 24.926], [4.431, 2.969, 22.954], [7.933, 8.224, 22.971], [7.999, 1.383, 19.32], [9.714, 8.145, 10.36], [6.178, 5.37, 24.971], [6.176, 0.124, 24.978], [4.347, 7.042, 19.288], [7.204, 2.183, 13.854], [4.37, 8.453, 20.839], [8.227, 8.77, 16.517], [6.091, 5.56, 19.744], [6.025, 7.031, 21.329], [4.43, 0.442, 23.156], [1.02, 9.352, 15.834], [0.818, 2.765, 20.768], [4.429, 9.476, 24.553], [0.929, 0.443, 23.157], [0.93, 4.224, 24.544], [7.959, 2.912, 20.727], [4.432, 8.222, 22.97], [2.744, 5.791, 19.653], [7.928, 4.222, 24.542], [0.607, 1.523, 19.224], [2.68, 0.126, 24.974], [2.721, 6.967, 21.336], [4.858, 6.559, 15.467], [2.096, 3.003, 16.859], [2.681, 6.812, 23.451], [9.676, 2.93, 24.917], [1.704, 4.014, 19.344], [0.03, 4.637, 17.54], [4.664, 2.754, 20.874], [0.872, 8.31, 20.838], [9.683, 8.182, 24.927], [7.913, 8.352, 20.815], [9.649, 9.524, 20.698], [2.266, 5.788, 14.23], [7.93, 5.698, 23.158], [9.679, 1.561, 23.446], [2.736, 8.181, 16.28], [9.681, 6.813, 23.452], [2.682, 5.371, 24.972], [1.09, 9.418, 19.034], [5.25, 6.673, 11.381], [9.601, 7.091, 21.3], [9.79, 4.222, 20.532], [2.681, 2.931, 24.909], [0.925, 2.97, 22.96], [9.681, 0.126, 24.978], [2.68, 1.559, 23.44], [7.929, 2.97, 22.957], [1.454, 0.544, 14.823], [9.68, 5.371, 24.972], [0.931, 5.695, 23.158], [4.222, 4.495, 19.988], [0.93, 8.221, 22.97], [4.429, 7.543, 17.215], [0.93, 9.477, 24.553], [6.18, 6.813, 23.45], [6.178, 2.928, 24.911], [9.666, 0.14, 18.976], [6.299, 1.682, 21.381], [6.319, 4.117, 21.114], [4.431, 5.695, 23.153], [2.68, 8.183, 24.924], [6.248, 0.125, 18.536], [4.688, 3.118, 15.412], [2.97, 7.552, 13.958], [6.142, 5.036, 15.732], [9.635, 1.8, 21.374], [7.987, 9.285, 18.759], [2.719, 2.087, 21.266], [9.911, 9.977, 17.084], [2.548, 0.17, 18.959], [1.366, 8.447, 13.996], [6.272, 1.463, 15.196], [4.084, 9.426, 18.755], [7.691, 6.832, 19.56], [7.755, 4.37, 19.091], [7.604, 6.879, 15.798], [2.632, 5.566, 17.619], [2.965, 1.784, 15.379], [7.676, 7.996, 13.048], [9.731, 8.276, 15.254], [2.254, 3.181, 14.037], [5.063, 0.829, 16.58], [7.027, 5.177, 13.982], [7.683, 10.002, 14.662], [9.644, 6.18, 12.097], [9.48, 5.716, 19.043], [8.818, 6.567, 13.984], [7.056, 3.434, 16.243], [9.797, 5.295, 14.767], [9.382, 7.134, 17.797], [7.441, 0.511, 16.956]]}, "run_times": ["melt and quench of 2 cells with the learned potential PET-MAD, 64 runs (174 atoms): 2,227 to 6,177 s each on 4 vCPUs (AMD EPYC, Intel Xeon).", "r²SCAN relaxation, 127 runs (174 atoms): 573 to 6,241 s each on 16 vCPUs (AMD EPYC, Intel Xeon).", "HSE06 single point, 4 runs (174 atoms): 844 to 1,177 s each on 16 vCPUs (AMD EPYC)."]}